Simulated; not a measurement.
{"material": "C2/m Sr₂Ru₃O₁₀(110) on Cmcm Pd₃S(110)", "family": "joints between two conductors", "design": {"substrate": "Pd3S", "film": "Sr2Ru3O10", "fit": 1}, "method": "One abrupt interface between two stoichiometric slabs in vacuum, at 0 K, with the film strained to the substrate. Indices are on the axes of each space group's standard setting. Each crystal was relaxed beforehand in r²SCAN+rVV10 in VASP. The learned potential PET-MAD ranked its faces and endings, and with D3 chose the arrangement, and but for magnetic metals and some other magnets set the film's thinning and inner displacements and each slab's far face, which DFT holds as they are. r²SCAN+rVV10 in our DFT code (PAW, 480 eV, dipole correction) relaxed up to 6 Å on each side of the interface, and the same atoms of each slab alone, for up to three pairs of endings. The values are those of the pair with the highest work of separation less the cost of its two cuts, which is the potential's less what the bare slabs gain in DFT.", "check_against_measurements": {"summary": "The works were compared with published values for 30 pairs. The 6 pairs of solid elements, whose values rest on estimated surface energies, were 0.27 J/m² off (root mean square), but the 24 of a metal on a carbide, nitride or boride, mostly measured as liquid drops and then raised by 28% (the median by which the solid metals' calculated surface energies exceed their liquids' measured surface tensions), were 1.3 J/m² too high on average, and their differences hardly beat predicting none (1.15 against 1.26 J/m²). The work functions of 41 faces, nearly all of elements, were 0.31 eV off, and 0.11 eV too low on average. Works between other compounds, and the distance, are unchecked. About a fifth of the library was added after this comparison: most of its magnets, ordered alloys and semimetals, every crystal of over 24 atoms, and those with Pr, Nd or a noble gas.", "properties": {"work of separation": {"bar": "missed, with an error in a change of 1.18 J/m², against a bar of 0.45 and 1.44 for predicting no change", "least_change_taken_as_resolved": "1.45 J/m²"}, "contact potential": {"bar": "missed, with an error in a change of 0.41 eV, against a bar of 0.30 and 0.82 for predicting no change", "least_change_taken_as_resolved": "0.45 eV"}}}, "warnings": ["Nothing tests how far the two crystals would react in time, or whether this interface could be grown. Other faces, endings or oxygen contents can give very different values."], "caution": "Some of these results are doubtful; see the notes after them.", "substrate": {"formula": "Pd3S", "space_group": "Cmcm", "lattice_lengths_A": [7.367, 5.358, 6.299], "face": "(110)", "cells_in_the_ending": 1, "outer_planes_before_relaxing": "Pd, Pd at 0.3 Å, S at 1.0 Å, Pd at 1.7 Å", "on_the_relaxed_bare_face": "each element's outermost atom lies at a depth of 0.0 Å for Pd and 0.2 Å for S", "bare_work_function_eV": 4.98}, "film": {"formula": "Sr2Ru3O10", "space_group": "C2/m", "lattice_lengths_A": [11.014, 5.528, 6.541], "face": "(110)", "cells_in_the_ending": 1, "outer_planes_before_relaxing": "O, Sr at 0.3 Å, RuO₂ at 0.7 Å, O₂ at 1.1 Å", "on_the_relaxed_bare_face": "each element's outermost atom lies at a depth of 0.0 Å for O, 1.2 Å for Ru and 1.5 Å for Sr", "note": "The lattice lengths are the unstrained crystal's, and the bare levels the strained film's.", "bare_work_function_eV": 5.24}, "fit": "3 cells of Sr₂Ru₃O₁₀(110) on 4 of Pd₃S(110), with [1-12] along [1-1-2], in 114.8 Å² and 231 atoms; the film is strained by −0.4% and −2.4% in the plane and +1.9% along its normal", "values": {"work_of_separation_J_per_m2": 1.63, "shortest_distance_across_A": 2.0, "contact_potential_eV": 0.26}, "standard_errors": {}, "definitions": {"work_of_separation_J_per_m2": "The energy to part the interface into two relaxed slabs, with the film still strained.", "shortest_distance_across_A": "The shortest distance between an atom of the substrate and one of the film.", "contact_potential_eV": "The film's work function less the substrate's, on the bare faces that join."}, "search": ["the learned potential PET-MAD, with D3's dispersion, relaxed 48 placings of 3 pairs of endings, and has a work of separation of 1.67 J/m² for this one", "Pd₃S ends, before relaxing and in one cell of its face, in Pd, Pd at 0.3 Å, S at 1.0 Å, Pd at 1.7 Å", "Sr₂Ru₃O₁₀ ends, before relaxing and in one cell of its face, in O, Sr at 0.3 Å, RuO₂ at 0.7 Å, O₂ at 1.1 Å"], "other_endings": ["in the same DFT with Pd₃S ending in Pd, S at 0.6 Å, Pd at 1.3 Å, Pd₂ at 2.0 Å, which ranks 0.33 J/m² behind: contact potential +0.37 eV and work of separation 1.22 J/m², with a bare work function of 4.87 eV for Pd₃S and O–Pd nearest across (its joined cell's furthest atom, of Pd, moved 1.58 Å; less sure, for a rearranged joined cell and the start of a reaction or of mixing)", "in the same DFT with Pd₃S ending in S, Pd at 0.7 Å, Pd₂ at 1.3 Å, Pd at 2.0 Å, which ranks 0.83 J/m² behind: contact potential −0.28 eV and work of separation 0.84 J/m², with a bare work function of 5.52 eV for Pd₃S and O–S nearest across (its joined cell's furthest atom, of Pd, moved 1.52 Å; less sure, for a rearranged joined cell, the start of a reaction or of mixing and a slab that may have changed form)"], "bonding": "shortest distance across 2.00 Å (O–Pd, the film's atom first); contacts within 1.17 times their covalent radii and 0.7 Å of both atoms' shortest: O–Pd 13.9 per nm² at 2.00–2.35 Å, Ru–Pd 1.7 per nm² at 2.67–2.79 Å, Sr–S 1.7 per nm² at 3.15–3.23 Å", "structure": {"cell_A": [[4.555, 6.299, 0.0], [-13.664, 6.299, 0.0], [0.0, 0.0, 40.96]], "symbols": "S Pd Pd Pd Pd S Pd Pd S Pd Pd Pd Pd S Pd Pd S Pd Pd Pd Pd S Pd Pd S Pd Pd Pd Pd S Pd Pd S Pd Pd Pd Pd S Pd Pd S Pd Pd Pd Pd S Pd Pd S Pd Pd Pd Pd S Pd Pd S Pd Pd Pd Pd S Pd Pd S Pd Pd Pd Pd S Pd Pd S Pd Pd Pd Pd S Pd Pd S Pd Pd Pd Pd S Pd Pd S Pd Pd Pd Pd S Pd Pd O Sr O O Ru O O Ru O O Ru O O Sr O O Sr O O Ru O O Ru O O Ru O O Sr O O Sr O O Ru O O Ru O O Ru O O Sr O O Sr O O Ru O O Ru O O Ru O O Sr O O Sr O O Ru O O Ru O O Ru O O Sr O O Sr O O Ru O O Ru O O Ru O O Sr O O Sr O O Ru O O Ru O O Ru O O Sr O O Sr O O Ru O O Ru O O Ru O O Sr O O Sr O O Ru O O Ru O O Ru O O Sr O", "substrate_atoms": 96, "positions_from_the_learned_potential_A": [[-5.96, 7.88, 6.55], [-7.09, 11.02, 7.31], [-4.85, 6.32, 7.84], [-4.85, 9.42, 7.85], [-7.19, 7.87, 8.46], [-8.46, 11.02, 9.16], [-6.22, 11.03, 9.88], [-4.97, 7.87, 10.2], [-7.29, 7.88, 10.82], [-8.55, 11.02, 11.5], [-6.3, 6.3, 12.18], [-6.3, 9.45, 12.18], [-8.61, 7.87, 12.83], [-9.86, 4.74, 13.5], [-7.64, 11.07, 14.14], [-6.4, 7.93, 14.47], [-8.78, 7.94, 15.18], [-9.88, 4.7, 15.81], [-7.66, 6.42, 16.47], [-7.8, 9.55, 16.46], [-5.43, 8.05, 17.06], [-6.5, 10.96, 17.79], [-9.29, 11.33, 18.45], [-6.7, 9.14, 19.07], [-1.41, 7.88, 6.55], [-7.09, 4.72, 7.31], [-0.29, 6.32, 7.84], [-4.85, 3.12, 7.85], [-2.64, 7.87, 8.46], [-8.46, 4.72, 9.16], [-6.22, 4.73, 9.88], [-0.42, 7.87, 10.2], [-2.74, 7.88, 10.82], [-8.55, 4.72, 11.5], [-1.75, 6.3, 12.18], [-6.3, 3.15, 12.18], [-4.06, 7.87, 12.83], [-5.29, 4.73, 13.48], [-7.62, 4.87, 14.09], [-1.8, 7.77, 14.48], [-4.15, 7.92, 15.13], [-5.31, 4.86, 15.79], [-3.18, 6.38, 16.54], [-2.94, 9.53, 16.23], [-0.85, 7.71, 17.2], [-6.57, 4.83, 17.7], [-8.83, 4.63, 18.4], [-3.19, 8.35, 18.49], [-10.52, 7.88, 6.55], [2.02, 4.72, 7.31], [-9.4, 6.32, 7.84], [-9.4, 9.42, 7.85], [-11.75, 7.87, 8.46], [0.65, 4.72, 9.16], [2.88, 4.73, 9.88], [-9.52, 7.87, 10.2], [-11.85, 7.88, 10.82], [0.56, 4.72, 11.5], [-10.86, 6.3, 12.18], [-10.86, 9.45, 12.18], [0.5, 1.57, 12.83], [-9.88, 11.03, 13.54], [1.44, 4.64, 14.14], [-10.97, 7.84, 14.53], [0.28, 1.5, 15.3], [-10.02, 11.06, 15.85], [-12.23, 6.26, 16.52], [1.41, 3.06, 16.48], [-9.92, 7.84, 17.21], [2.13, 4.67, 17.97], [-0.27, 3.98, 18.42], [-11.59, 6.18, 19.31], [-1.41, 1.58, 6.55], [-2.53, 4.72, 7.31], [4.26, 6.32, 7.84], [-0.29, 3.12, 7.85], [-2.64, 1.57, 8.46], [-3.91, 4.72, 9.16], [-1.67, 4.73, 9.88], [-0.42, 1.57, 10.2], [-2.74, 1.58, 10.82], [-3.99, 4.72, 11.5], [2.81, 6.3, 12.18], [-1.75, 3.15, 12.18], [0.5, 7.87, 12.83], [-0.77, 4.71, 13.53], [-3.08, 4.75, 14.16], [-1.86, 1.55, 14.52], [0.37, 7.8, 15.17], [-0.93, 4.66, 15.88], [1.32, 6.2, 16.45], [-3.27, 3.08, 16.48], [-0.96, 1.42, 17.33], [-2.34, 4.67, 17.78], [-4.97, 5.92, 18.84], [0.91, 6.27, 19.27], [-7.03, 9.02, 34.41], [-5.19, 6.77, 32.53], [-1.55, 6.98, 33.02], [-6.8, 4.58, 32.96], [-1.88, 9.0, 33.0], [-3.5, 4.9, 32.4], [-3.67, 8.63, 32.54], [-1.95, 5.58, 31.86], [-7.44, 8.95, 31.19], [-6.59, 5.92, 30.7], [-3.23, 8.6, 30.5], [-3.07, 6.71, 30.71], [-8.2, 4.11, 30.47], [-6.16, 10.6, 29.89], [-4.97, 8.26, 29.74], [-2.8, 8.5, 28.69], [-1.66, 6.05, 28.38], [-4.14, 6.35, 27.99], [-4.8, 10.18, 27.88], [-4.53, 8.24, 27.84], [-5.87, 4.47, 27.58], [-6.36, 7.88, 27.37], [-4.35, 4.96, 26.7], [-3.85, 8.33, 26.03], [-2.81, 5.44, 25.82], [-5.69, 7.97, 25.55], [-5.42, 6.04, 25.52], [-6.06, 9.87, 25.4], [-7.03, 3.84, 25.02], [-7.43, 7.62, 24.7], [-5.25, 7.98, 23.68], [-3.96, 5.48, 23.52], [-6.29, 6.0, 22.55], [-7.21, 9.55, 22.79], [-7.03, 7.66, 22.9], [-8.12, 4.26, 22.75], [-2.73, 7.41, 22.41], [-8.36, 10.68, 21.71], [-6.62, 7.73, 20.6], [-5.13, 4.81, 20.5], [-1.98, 7.32, 20.66], [-1.7, 5.47, 20.59], [-2.48, 9.21, 20.42], [-4.7, 8.94, 21.48], [-3.77, 7.1, 19.97], [-5.52, 2.72, 34.41], [0.88, 6.77, 32.53], [-0.03, 0.68, 33.02], [-0.73, 4.58, 32.96], [-0.36, 2.7, 33.0], [2.57, 4.9, 32.4], [-2.15, 2.33, 32.54], [-9.54, 11.88, 31.86], [-1.37, 8.95, 31.19], [-0.52, 5.92, 30.7], [-1.71, 2.3, 30.5], [3.0, 6.71, 30.71], [-2.13, 4.11, 30.47], [-4.64, 4.3, 29.89], [-3.45, 1.96, 29.74], [-1.28, 2.2, 28.69], [-9.25, 12.35, 28.38], [1.93, 6.35, 27.99], [-3.29, 3.88, 27.88], [-3.01, 1.94, 27.84], [0.2, 4.47, 27.58], [-0.29, 7.88, 27.37], [1.73, 4.96, 26.7], [-2.34, 2.03, 26.03], [3.26, 5.44, 25.82], [0.38, 7.97, 25.55], [0.66, 6.04, 25.52], [-4.54, 3.57, 25.4], [-0.96, 3.84, 25.02], [-1.32, 7.8, 24.66], [-3.67, 1.71, 23.65], [2.12, 5.74, 23.49], [-0.5, 5.87, 23.06], [-5.54, 3.41, 22.62], [-0.81, 7.77, 22.82], [-2.09, 3.91, 22.64], [-1.22, 1.21, 22.19], [-6.72, 4.5, 21.44], [-0.13, 7.67, 20.77], [1.08, 5.24, 21.06], [-0.51, 1.16, 20.45], [-9.53, 11.8, 20.51], [-0.56, 3.13, 20.35], [-3.18, 3.25, 20.53], [-1.95, 1.27, 19.27], [0.56, 2.72, 34.41], [-11.26, 6.77, 32.53], [-7.62, 6.98, 33.02], [-8.32, 10.88, 32.96], [-7.96, 9.0, 33.0], [-9.58, 4.9, 32.4], [-9.74, 8.63, 32.54], [-8.02, 5.58, 31.86], [0.15, 2.65, 31.19], [-12.66, 5.92, 30.7], [-9.31, 8.6, 30.5], [-9.14, 6.71, 30.71], [-9.72, 10.4, 30.47], [1.43, 4.3, 29.89], [-11.04, 8.26, 29.74], [-8.87, 8.5, 28.69], [-7.73, 6.05, 28.38], [-10.21, 6.35, 27.99], [2.79, 3.88, 27.88], [-10.6, 8.24, 27.84], [-7.39, 10.77, 27.58], [-12.44, 7.88, 27.37], [-10.42, 4.96, 26.7], [-9.93, 8.33, 26.03], [-8.89, 5.44, 25.82], [-11.77, 7.97, 25.55], [-11.49, 6.04, 25.52], [1.53, 3.57, 25.4], [-8.55, 10.14, 25.02], [0.18, 1.47, 24.68], [-11.28, 7.88, 23.67], [-10.17, 5.59, 23.46], [-8.24, 12.09, 23.04], [0.6, 3.3, 22.73], [0.67, 1.37, 22.84], [-9.87, 10.22, 22.71], [-8.84, 7.29, 22.2], [-0.53, 4.5, 21.76], [-12.31, 7.52, 20.87], [-6.76, 11.26, 21.02], [-8.45, 7.35, 20.38], [-8.03, 5.46, 20.3], [-8.66, 9.36, 20.37], [-11.13, 9.59, 20.71], [-9.91, 7.46, 19.28]], "relaxed_positions_A": [[-5.96, 7.88, 6.55], [-7.09, 11.02, 7.31], [-4.85, 6.32, 7.84], [-4.85, 9.42, 7.85], [-7.19, 7.87, 8.46], [-8.46, 11.02, 9.16], [-6.22, 11.03, 9.88], [-4.97, 7.87, 10.2], [-7.29, 7.88, 10.82], [-8.55, 11.02, 11.5], [-6.3, 6.3, 12.18], [-6.3, 9.45, 12.18], [-8.61, 7.87, 12.83], [-9.86, 4.73, 13.5], [-7.61, 11.02, 14.15], [-6.39, 7.93, 14.47], [-8.77, 7.92, 15.18], [-9.84, 4.68, 15.83], [-7.64, 6.36, 16.43], [-7.74, 9.49, 16.46], [-5.39, 7.89, 17.06], [-6.43, 10.88, 17.81], [-9.28, 11.42, 18.49], [-6.78, 8.98, 19.0], [-1.41, 7.88, 6.55], [-7.09, 4.72, 7.31], [-0.29, 6.32, 7.84], [-4.85, 3.12, 7.85], [-2.64, 7.87, 8.46], [-8.46, 4.72, 9.16], [-6.22, 4.73, 9.88], [-0.42, 7.87, 10.2], [-2.74, 7.88, 10.82], [-8.55, 4.72, 11.5], [-1.75, 6.3, 12.18], [-6.3, 3.15, 12.18], [-4.06, 7.87, 12.83], [-5.28, 4.72, 13.48], [-7.59, 4.84, 14.1], [-1.79, 7.81, 14.47], [-4.1, 7.92, 15.14], [-5.26, 4.83, 15.81], [-3.12, 6.31, 16.49], [-2.91, 9.55, 16.26], [-0.79, 7.68, 17.17], [-6.53, 4.81, 17.72], [-8.75, 4.64, 18.42], [-3.12, 8.26, 18.45], [-10.52, 7.88, 6.55], [2.02, 4.72, 7.31], [-9.4, 6.32, 7.84], [-9.4, 9.42, 7.85], [-11.75, 7.87, 8.46], [0.65, 4.72, 9.16], [2.88, 4.73, 9.88], [-9.52, 7.87, 10.2], [-11.85, 7.88, 10.82], [0.56, 4.72, 11.5], [-10.86, 6.3, 12.18], [-10.86, 9.45, 12.18], [0.5, 1.57, 12.83], [-9.87, 11.02, 13.54], [1.48, 4.61, 14.14], [-10.98, 7.83, 14.54], [0.33, 1.45, 15.32], [-9.98, 10.98, 15.91], [-12.2, 6.2, 16.52], [1.4, 3.04, 16.5], [-9.88, 7.8, 17.25], [2.19, 4.68, 17.94], [-0.28, 3.93, 18.45], [-11.53, 6.16, 19.3], [-1.41, 1.58, 6.55], [-2.53, 4.72, 7.31], [4.26, 6.32, 7.84], [-0.29, 3.12, 7.85], [-2.64, 1.57, 8.46], [-3.91, 4.72, 9.16], [-1.67, 4.73, 9.88], [-0.42, 1.57, 10.2], [-2.74, 1.58, 10.82], [-3.99, 4.72, 11.5], [2.81, 6.3, 12.18], [-1.75, 3.15, 12.18], [0.5, 7.87, 12.83], [-0.75, 4.71, 13.54], [-3.04, 4.71, 14.15], [-1.82, 1.56, 14.52], [0.41, 7.78, 15.14], [-0.87, 4.64, 15.92], [1.38, 6.18, 16.41], [-3.23, 3.07, 16.46], [-0.93, 1.39, 17.36], [-2.34, 4.65, 17.8], [-4.96, 5.92, 18.89], [0.92, 6.24, 19.25], [-7.03, 9.08, 34.39], [-5.19, 6.83, 32.51], [-1.55, 7.05, 33.0], [-6.8, 4.64, 32.94], [-1.88, 9.06, 32.98], [-3.5, 4.96, 32.37], [-3.67, 8.69, 32.52], [-1.95, 5.64, 31.83], [-7.44, 9.01, 31.17], [-6.59, 5.98, 30.67], [-3.23, 8.66, 30.48], [-3.07, 6.78, 30.69], [-8.2, 4.17, 30.44], [-6.16, 10.66, 29.87], [-4.97, 8.32, 29.72], [-2.79, 8.56, 28.66], [-1.66, 6.12, 28.35], [-4.14, 6.41, 27.96], [-4.8, 10.24, 27.86], [-4.52, 8.31, 27.82], [-5.87, 4.53, 27.56], [-6.36, 7.94, 27.34], [-4.34, 5.02, 26.67], [-3.85, 8.39, 26.01], [-2.81, 5.5, 25.79], [-5.69, 8.03, 25.52], [-5.41, 6.1, 25.49], [-6.06, 9.93, 25.38], [-7.03, 3.9, 24.99], [-7.45, 7.7, 24.68], [-5.28, 8.05, 23.63], [-3.99, 5.53, 23.49], [-6.31, 6.01, 22.65], [-7.13, 9.61, 22.77], [-7.07, 7.69, 22.87], [-8.14, 4.28, 22.78], [-2.78, 7.48, 22.47], [-8.32, 10.73, 21.68], [-6.57, 7.65, 20.64], [-5.13, 4.86, 20.58], [-2.07, 7.37, 20.75], [-1.79, 5.5, 20.58], [-2.54, 9.29, 20.45], [-4.81, 9.14, 21.41], [-3.85, 7.2, 20.0], [-5.51, 2.78, 34.39], [0.88, 6.83, 32.51], [-0.03, 0.75, 33.0], [-0.73, 4.64, 32.94], [-0.36, 2.77, 32.98], [2.57, 4.96, 32.37], [-2.15, 2.39, 32.52], [-9.54, 11.94, 31.83], [-1.36, 9.01, 31.17], [-0.52, 5.98, 30.67], [-1.71, 2.36, 30.48], [3.01, 6.78, 30.69], [-2.13, 4.17, 30.44], [-4.64, 4.36, 29.87], [-3.45, 2.02, 29.72], [-1.28, 2.26, 28.66], [-9.25, 12.42, 28.35], [1.94, 6.41, 27.96], [-3.28, 3.94, 27.86], [-3.01, 2.01, 27.82], [0.2, 4.53, 27.56], [-0.29, 7.94, 27.34], [1.73, 5.02, 26.67], [-2.33, 2.09, 26.01], [3.26, 5.5, 25.79], [0.38, 8.03, 25.52], [0.66, 6.1, 25.49], [-4.54, 3.63, 25.38], [-0.96, 3.9, 24.99], [-1.33, 7.83, 24.67], [-3.68, 1.75, 23.64], [2.12, 5.73, 23.47], [-0.47, 5.93, 22.99], [-5.57, 3.45, 22.67], [-0.84, 7.81, 22.83], [-2.1, 3.96, 22.68], [-1.27, 1.28, 22.24], [-6.72, 4.52, 21.49], [-0.19, 7.71, 20.8], [1.11, 5.21, 21.01], [-0.53, 1.18, 20.51], [-9.56, 11.82, 20.52], [-0.6, 3.18, 20.37], [-3.21, 3.27, 20.59], [-2.01, 1.29, 19.37], [0.56, 2.78, 34.39], [-11.26, 6.83, 32.51], [-7.62, 7.05, 33.0], [-8.32, 10.94, 32.94], [-7.95, 9.06, 32.98], [-9.57, 4.96, 32.37], [-9.74, 8.69, 32.52], [-8.02, 5.64, 31.83], [0.16, 2.71, 31.17], [-12.66, 5.98, 30.67], [-9.3, 8.66, 30.48], [-9.14, 6.78, 30.69], [-9.72, 10.47, 30.44], [1.43, 4.36, 29.87], [-11.04, 8.32, 29.72], [-8.87, 8.56, 28.66], [-7.73, 6.12, 28.35], [-10.21, 6.41, 27.96], [2.79, 3.94, 27.86], [-10.6, 8.31, 27.82], [-7.39, 10.83, 27.56], [-12.43, 7.94, 27.34], [-10.42, 5.02, 26.67], [-9.92, 8.39, 26.01], [-8.88, 5.5, 25.79], [-11.76, 8.03, 25.52], [-11.49, 6.1, 25.49], [1.53, 3.63, 25.38], [-8.55, 10.2, 24.99], [0.16, 1.51, 24.66], [-11.31, 7.96, 23.64], [-10.21, 5.59, 23.48], [-8.21, 12.15, 23.0], [0.59, 3.37, 22.71], [0.65, 1.43, 22.81], [-9.81, 10.24, 22.72], [-8.96, 7.35, 22.33], [-0.55, 4.56, 21.73], [-12.31, 7.54, 20.86], [-6.7, 11.27, 20.97], [-8.42, 7.35, 20.55], [-8.07, 5.45, 20.36], [-8.63, 9.37, 20.39], [-11.08, 9.58, 20.74], [-9.85, 7.43, 19.39]], "largest_force_eV_per_A": 0.058}, "notes_on_the_results": {"warnings": ["The joined cell has rearranged, moving an atom of Pd in Pd₃S by 1.9 Å and an atom of Sr in Sr₂Ru₃O₁₀ by 1.5 Å, and another search could end elsewhere.", "The crystals have begun to react or mix, and the values include that. These atoms have lost at least half of their shortest bonds to their own crystal, and are bonded to the other: 1 Pd of Pd₃S (from S to O).", "Alone, the slab of Pd₃S has rearranged, moving an atom of Pd by 1.2 Å. Its bare levels are that slab's, and the work is measured against it."]}, "run_times": ["structure search with the learned potential PET-MAD and D3 (231 atoms): 1,115 s on 16 vCPUs (AMD EPYC).", "r²SCAN+rVV10 relaxation of a slab in our DFT code, 7 runs (96 to 231 atoms): 128 to 2,109 s each on 16 vCPUs (AMD EPYC).", "r²SCAN+rVV10 single point of a slab in our DFT code, 7 runs (96 to 231 atoms): 52 to 796 s each on 16 vCPUs (AMD EPYC, Intel Xeon)."]}